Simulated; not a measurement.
{"formula": "SrTe", "space_group": "Fm-3m", "property": "lattice thermal conductivity", "of": {"temperature_K": 300}, "method": {"name": "the phonons' Boltzmann equation with three-phonon, four-phonon and isotope scattering, and wave-like tunnelling between branches, on forces from r²SCAN+rVV10", "program": "The DFT code, phono3py 4.13 and FourPhonon 1.3, with our own scripts for the force constants", "known_error": "In our test of r²SCAN near 300 K on 44 crystals that are bonded in three dimensions, it lay typically 13% above single crystals' measured values and 50% above polycrystals', and one in ten was off by a factor of 2."}, "notes": ["The conductivity is a mean over directions, for the perfect lattice as it is at 0 K, whether or not that survives to this temperature.", "The force constants were fitted to the forces in 72 randomly displaced supercells, with Born charges found by perturbation theory with r²SCAN.", "The strongest bonds set the cubic forces' share, which says little of a loosely held atom.", "The carriers' medians are weighted by the heat that each mode carries, and that of the free path needn't be the product of the other two. These medians follow whichever modes still carry the heat, so more scattering can raise them.", "Branches are counted from the lowest at each wavevector.", "The phonons' mesh has 9,261 wavevectors, and a listed mode's share of the heat is that of all its equivalent wavevectors together. The modes nearest Γ also stand for the longer waves that the mesh misses, so their shares, and those of the lowest frequencies, depend on the mesh. The four-phonon rates are sampled at random, so the lifetime and share of a mode that is scattered mostly that way can be far off.", "The grains' walls are taken to scatter every phonon.", "Wavevectors q are in the reciprocal axes of the conventional cell.", "The values leave out spin–orbit coupling.", "The remaining notes are on the crystal's structure and ground state.", "The gap in r²SCAN+rVV10 is typically 20 to 30% too narrow, by our tests.", "With spin–orbit coupling a gap in r²SCAN+rVV10 is usually too narrow, so it needn't be nearer the real one than the gap without."], "values": {"conductivity_W_per_m_K": 11, "isotopically_pure_conductivity_W_per_m_K": 12, "conductivity_in_100_nm_grains_W_per_m_K": 7.5, "frequency_below_which_heat_is_carried_in_100_nm_grains_cm-1": {"50%": 69, "90%": 105}, "percent_of_heat_by_the_lowest_three_branches_in_100_nm_grains": 89, "lattice_thermal_diffusivity_mm2_per_s": 10, "isochoric_heat_capacity_MJ_per_m3_K": 1.1, "heat_carriers": {"median_free_path_nm": 34, "median_speed_km_per_s": 1.9, "median_lifetime_ps": 16, "percent_of_heat_capacity_that_carries_half_the_heat": 11}, "frequency_below_which_heat_is_carried_cm-1": {"50%": 62, "90%": 96}, "percent_of_heat_by_frequency_cm-1": {"0 to 20": 11, "20 to 40": 13, "40 to 60": 24, "60 to 80": 26, "80 to 100": 18, "100 to 120": 5, "over 120": 3}, "percent_of_heat_by_branch": {"1": 33, "2": 29, "3": 30, "4": 4, "5": 2, "6": 2}, "modes_that_carry_the_most_heat": [{"branch": 3, "at": "q = (1/21, 1/21, 1/21)", "equivalent_wavevectors": 8, "frequency_cm-1": 14, "speed_km_per_s": 3.4, "lifetime_ps": 300, "percent_of_heat": 2.8}, {"branch": 1, "at": "q = (2/21, 2/21, 0)", "equivalent_wavevectors": 12, "frequency_cm-1": 12, "speed_km_per_s": 1.8, "lifetime_ps": 590, "percent_of_heat": 1.7}, {"branch": 1, "at": "q = (2/21, 0, 0)", "equivalent_wavevectors": 6, "frequency_cm-1": 9, "speed_km_per_s": 1.8, "lifetime_ps": 960, "percent_of_heat": 1.7}, {"branch": 2, "at": "q = (2/21, 0, 0)", "equivalent_wavevectors": 6, "frequency_cm-1": 9, "speed_km_per_s": 1.8, "lifetime_ps": 960, "percent_of_heat": 1.7}, {"branch": 1, "at": "q = (4/21, 2/21, 0)", "equivalent_wavevectors": 24, "frequency_cm-1": 19, "speed_km_per_s": 1.7, "lifetime_ps": 300, "percent_of_heat": 1.3}, {"branch": 3, "at": "q = (2/21, 2/21, 2/21)", "equivalent_wavevectors": 8, "frequency_cm-1": 28, "speed_km_per_s": 3.4, "lifetime_ps": 100, "percent_of_heat": 0.7}, {"branch": 1, "at": "q = (5/21, 1/7, 1/21)", "equivalent_wavevectors": 48, "frequency_cm-1": 26, "speed_km_per_s": 2.0, "lifetime_ps": 53, "percent_of_heat": 0.7}, {"branch": 1, "at": "q = (2/7, 2/21, 0)", "equivalent_wavevectors": 24, "frequency_cm-1": 26, "speed_km_per_s": 1.5, "lifetime_ps": 170, "percent_of_heat": 0.6}], "heat_capacity_weighted_anharmonic_linewidth_percent_of_frequency": 0.83, "cubic_forces_at_classical_thermal_displacements_percent_of_harmonic": 19, "four_phonon_percent_of_heat_carrying_phonons_scattering": 16, "tunnelling_percent_of_conductivity": 0}, "structure": {"cell": {"a": 6.666}, "sites": [["Sr", "4a", 0, 0, 0], ["Te", "4b", 0.5, 0.5, 0.5]], "relaxed_in": "r²SCAN+rVV10", "starting_structure": "a calculated one from the Materials Project"}, "ground_state": {"method": "r²SCAN+rVV10", "program": "dft", "energy_above_hull_meV_per_atom": 0, "magnetic_order": "none"}, "notes_on_the_results": {"notes": ["The conductivity would be 30% higher without four-phonon scattering, and 5% lower in the relaxation-time approximation.", "Our own correction for the longest sound waves, which phono3py's mesh samples poorly, gives 3% of the conductivity.", "By the fitted force constants, the lowest optical mode at Γ is 121 cm⁻¹, with 59% of its kinetic energy on Sr and 41% on Te; and the lowest mode of the waves that double the cell, at X, is 50 cm⁻¹, moving the atoms mostly across the wavevector, with 60% of its kinetic energy on Te and 40% on Sr.", "A separate calculation of its harmonic spectrum, by frozen waves, found no imaginary mode at its own wavevectors."]}, "run_times": {"this_property": ["Drawing of randomly displaced supercells: 1 s on 4 vCPUs (AMD EPYC).", "r²SCAN+rVV10 single point, 34 runs: from 6 s (18 atoms, 16 k-points) to 30 s (30 atoms, 20 k-points) on 16 vCPUs (AMD EPYC), summing to 7.6 min.", "r²SCAN+rVV10 single point, 42 runs: from 16 s (20 atoms, 8 k-points) to 29 s (28 atoms, 6 k-points) on 4 vCPUs (AMD EPYC), summing to 14 min.", "r²SCAN DFPT permittivity and Born charges with their ground state (2 atoms, 6×6×6 k-mesh, further k-points of its own for the field's response): 11 s on 4 vCPUs (AMD EPYC).", "phono3py and FourPhonon, phonon Boltzmann transport with three-phonon scattering and randomly sampled four-phonon processes, after a fit of force constants to given forces (2 atoms, 9,261 three-phonon q-points): 1.9 min on 16 vCPUs (AMD EPYC).", "Together these used 3.5 vCPU-hours."]}}